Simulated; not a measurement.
{"formula": "CaAl2", "space_group": "Fd-3m", "property": "the elastic constants, and the bulk, shear and Young's moduli", "method": {"name": "small strains, starting from the crystal as relaxed in BLYP", "program": "our DFT code", "run_in": "BLYP", "as_run": ["Our DFT code strained the relaxed crystal, in BLYP."], "in_general": "The cell is strained slightly along each independent direction, its atoms are relaxed, and the elastic constants are read from the stresses, in the ground state's own method and magnetic order. The moduli are Hill's means for a dense polycrystal at 0 K. They say how a perfect crystal gives at first, and nothing of when it yields or breaks. Our DFT code, VASP or ABINIT gives the forces and stresses, and our own scripts fit the constants to them. Outside our DFT code they also relax the atoms, and they correct VASP's stress for its cutoff."}, "notes": ["Our DFT code strained the relaxed crystal, in BLYP."], "structure": {"origin_choice": 2, "cell": {"a": 8.106}, "sites": [["Ca", "8a", 0.125, 0.125, 0.125], ["Al", "16d", 0.5, 0.5, 0.5]], "relaxed_in": "BLYP", "starting_structure": "a measured one from the Crystallography Open Database"}, "values": {"bulk_modulus_in_GPa": 49, "shear_modulus_in_GPa": 32, "Young's_modulus_in_GPa": 79}, "notes_on_the_results": {"notes": ["Elastic constants in GPa (atoms relaxed under strains of about 2%): C₁₁ = 93.1, C₁₂ = 26.2, C₄₄ = 31.6.", "A polycrystal, by Hill's mean: bulk modulus 48.5 GPa, shear modulus 32.3 GPa, Young's modulus 79.3 GPa, Poisson's ratio 0.23."]}, "run_times": {"this_calculation": ["Our DFT code, BLYP relaxation in a fixed cell for the elastic constants, 2 runs (6 atoms, 12×12×12 k-mesh): 4 s (2 steps) and 9 s (3 steps) on 16 vCPUs (AMD EPYC)."]}}